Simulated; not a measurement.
{"formula": "MnScInTe3", "space_group": "Pnma", "property": "electric field gradients and quadrupole couplings", "method": {"name": "r²SCAN+rVV10", "program": "dft", "known_error": "In our tests on 74 crystals, none a known magnet or with a U, 83 quadrupole couplings lay typically 10% from the measured ones, but small ones can be far off, and in four salts with nearly degenerate d orbitals Fe's Mössbauer splittings were mostly 1.6 to 3 times too large."}, "notes": ["The gradients are for atoms at rest. Vzz is the tensor's principal value of largest size. A coupling is the size of eQVzz/h, for the isotope's tabulated quadrupole moment Q (Stone, IAEA, INDC(NDS)-0833, 2021). A site's number counts its element's sites in the structure's order.", "Spin–orbit coupling is left out, which can move the gradients at and beside In and Te. In our tests it moved some heavy elements' by next to nothing, and Bi's in Bi₂Se₃ by over half.", "The gradients are those of the magnetic state, whose order, uneven filling of the orbitals or slight distortion can give a site a gradient or an asymmetry that the structure's symmetry forbids. Where it makes a site's atoms differ, the largest is given. An NQR line leaves out the hyperfine field of that order, which would split it.", "The remaining notes are on the crystal's structure and ground state.", "Without a U, the gap in r²SCAN+rVV10 of a compound with moments on an open d shell can be several times too narrow.", "r²SCAN+rVV10 can choose the wrong magnetic order, or give one to a crystal that really has none."], "structure": {"cell": {"a": 14.909, "b": 4.231, "c": 11.41}, "sites": [["Mn", "4c", 0.022, 0.25, 0.094], ["Sc", "4c", 0.4761, 0.25, 0.8461], ["In", "4c", 0.2613, 0.25, 0.5452], ["Te", "4c", 0.0915, 0.25, 0.8748], ["Te", "4c", 0.1469, 0.25, 0.2648], ["Te", "4c", 0.3997, 0.25, 0.0764]], "relaxed_in": "r²SCAN+rVV10", "starting_structure": "a calculated one from the Open Quantum Materials Database"}, "values": {"sites": {"Mn": {"Vzz_1e21_V_per_m2": -1.57, "asymmetry": 0.19, "isotope": "55Mn", "quadrupole_coupling_size_MHz": 12.5, "highest_NQR_line_MHz": 3.73}, "Sc": {"Vzz_1e21_V_per_m2": 0.34, "asymmetry": 0.72, "isotope": "45Sc", "quadrupole_coupling_size_MHz": 1.8, "highest_NQR_line_MHz": 0.364}, "In": {"Vzz_1e21_V_per_m2": 4.68, "asymmetry": 0.04, "Vzz_axis": "at 88° to its shortest bond (to Te)", "isotope": "115In", "quadrupole_coupling_size_MHz": 87.4, "highest_NQR_line_MHz": 14.6}, "Te1": {"Vzz_1e21_V_per_m2": 3.28, "asymmetry": 0.69}, "Te2": {"Vzz_1e21_V_per_m2": 7.78, "asymmetry": 0.07}, "Te3": {"Vzz_1e21_V_per_m2": -9.28, "asymmetry": 0.25}}}, "ground_state": {"method": "r²SCAN+rVV10", "program": "dft", "energy_above_hull_meV_per_atom": 39, "magnetic_order": "antiferromagnetic"}, "notes_on_the_results": {"notes": ["Among the atoms of In, Vzz lies along 2 different directions.", "By Löwdin's projections, In's p orbital along the axis of Vzz holds 0.34 electrons, and the two across it 0.40 each on average. These counts move charge from anions to cations, so they compare only between sites with like neighbours, and to about 0.03 electron. In our tests an imbalance of under 0.2 electron followed the gradient poorly."]}, "run_times": {"this_property": ["r²SCAN+rVV10 single point with electric field gradients (24 atoms, 60 k-points, spin-polarised): 2.1 min on 16 vCPUs (Intel Xeon).", "r²SCAN+rVV10 single point (24 atoms, 60 k-points, spin-polarised): 2.9 min on 16 vCPUs (Intel Xeon).", "Together these used 80 vCPU-minutes."]}}